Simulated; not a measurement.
{"series": "Loss of H from MH2Et2 as a radical, in the gas", "what_changes": "the central atom, M", "about": "These values are gathered from the members' own records, and the series may have further members that aren't given here. A pair of members is compared in the methods that have both. The methods disagree on it if two put it in opposite orders, each by more than any stated margin, and it's otherwise too close to tell if one is within that margin. Signs are counted likewise. A percentage is null where the mean size is within the margin. Agreement between methods doesn't show that they're right.", "quantities": [{"quantity": "the reaction's enthalpy at 298 K, in kJ/mol", "methods_and_checks": ["Single points, in Gaussian bases, on PBE0-D3(BJ) structures, with shared vibrational and spin–orbit terms. CCSD(T) is in a triple-zeta basis, with MP2's correction to quadruple zeta. A member may never have been made. The check that follows covers only the members that are marked as within it. On 36 measured main-group bond enthalpies (nearly all to H, halogens or alkyls, and none of them to Ga or In), ωB97M-V is off by a mean of 10 kJ/mol (3.1%), and passes the marks that were set beforehand."], "members": [{"member": "SiH2Et2", "note": "It's within the check.", "ωB97M-V": 394.7, "PBE0-D3(BJ)": 369.9, "r²SCAN-D4": 371.7, "ωB97M(2)": 392.6, "CCSD(T)": 390.3}, {"member": "GeH2Et2", "note": "It's within the check.", "ωB97M-V": 353.6, "PBE0-D3(BJ)": 342.3, "r²SCAN-D4": 344.0, "ωB97M(2)": 358.2, "CCSD(T)": 359.1}, {"member": "SnH2Et2", "note": "It's within the check.", "ωB97M-V": 317.7, "PBE0-D3(BJ)": 305.5, "r²SCAN-D4": 304.9, "ωB97M(2)": 319.6, "CCSD(T)": 319.8}], "agreement": {"margin": 4.0, "all methods": {"on_each_member's_sign": {"agree": 3, "disagree": 0}, "on_each_pair's_order": {"agree": 3, "disagree": 0}}, "PBE0-D3(BJ) against ωB97M-V": {"on_each_member's_sign": {"agree": 3, "disagree": 0}, "on_each_pair's_order": {"agree": 3, "disagree": 0}, "mean_difference": -16.1, "mean_absolute_difference_as_percent_of_the_mean_size": 4.5, "mean_absolute_difference_in_changes_between_members_as_percent_of_their_mean_size": 17.5}, "r²SCAN-D4 against ωB97M-V": {"on_each_member's_sign": {"agree": 3, "disagree": 0}, "on_each_pair's_order": {"agree": 3, "disagree": 0}, "mean_difference": -15.1, "mean_absolute_difference_as_percent_of_the_mean_size": 4.3, "mean_absolute_difference_in_changes_between_members_as_percent_of_their_mean_size": 17.4}, "ωB97M(2) against ωB97M-V": {"on_each_member's_sign": {"agree": 3, "disagree": 0}, "on_each_pair's_order": {"agree": 3, "disagree": 0}, "mean_difference": 1.47, "mean_absolute_difference_as_percent_of_the_mean_size": 0.8, "mean_absolute_difference_in_changes_between_members_as_percent_of_their_mean_size": 8.7}, "CCSD(T) against ωB97M-V": {"on_each_member's_sign": {"agree": 3, "disagree": 0}, "on_each_pair's_order": {"agree": 3, "disagree": 0}, "mean_difference": 1.07, "mean_absolute_difference_as_percent_of_the_mean_size": 1.1, "mean_absolute_difference_in_changes_between_members_as_percent_of_their_mean_size": 12.9}}}, {"quantity": "the length of the bond that breaks, in Å", "methods_and_checks": ["Relaxed in PBE0-D3(BJ), in the DFT code. On 33 measured gas-phase bond lengths, PBE0-D3(BJ) is off by a mean of 0.009 Å (0.5%), and passes the marks that were set beforehand."], "members": [{"member": "SiH2Et2", "PBE0-D3(BJ)": 1.492}, {"member": "GeH2Et2", "PBE0-D3(BJ)": 1.537}, {"member": "SnH2Et2", "PBE0-D3(BJ)": 1.719}]}]}